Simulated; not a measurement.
{"formula": "Li2O2", "space_group": "Pnma", "property": "dielectric response", "method": {"name": "r²SCAN perturbation theory, at 0 K", "program": "dft", "known_error": "In our tests against measurements, in r²SCAN, electronic permittivities of main-group and closed-shell compounds were typically 4% too high (65 crystals), and static ones under 20 were 4% off (85, mostly measured at room temperature)."}, "notes": ["The indices and the reflectance, at normal incidence, hold well below the gap and above the vibrations, and the polarisability is by Clausius and Mossotti's relation. A single permittivity is a mean over directions, and the single index and the reflectance follow from the mean electronic permittivity. The principal indices are listed lowest first, and the birefringence is their spread.", "Tensors have x along a and y in the plane of a and b, and a Born tensor is that of the atom at its site's listed position, with a row for each direction of the field. An element's sites are numbered in the structure's order.", "The listed frequencies are harmonic, at Γ and transverse, with each degenerate set given once. Stability away from Γ wasn't calculated.", "The remaining notes are on the crystal's structure and ground state.", "The gap in r²SCAN is typically 20 to 30% too narrow, by our tests."], "caution": "The crystal's structure or ground state is in some doubt; see the notes after the results.", "structure": {"cell": {"a": 5.306, "b": 3.955, "c": 6.134}, "sites": [["Li", "4c", 0.0693, 0.25, 0.1373], ["Li", "4c", 0.0981, 0.25, 0.6104], ["O", "8d", 0.2489, 0.5588, 0.3765]], "relaxed_in": "r²SCAN", "starting_structure": "a calculated one from the Alexandria database"}, "values": {"static_permittivity": 8.47, "electronic_permittivity": 2.74, "ionic_permittivity": 5.73, "refractive_index": 1.65, "principal_refractive_indices": [1.545, 1.547, 1.853], "birefringence": 0.308, "reflectance_below_the_gap": 0.061, "electronic_polarisability_Å3_per_formula_unit": 2.82, "static_permittivity_tensor": [[6.93, 0, 0], [0, 11.7, 0], [0, 0, 6.78]], "electronic_permittivity_tensor": [[2.39, 0, 0], [0, 3.43, 0], [0, 0, 2.39]], "born_charges_e": [{"site": "Li1", "mean": 1.07, "tensor": [[1.05, 0, -0.02], [0, 1.11, 0], [-0.02, 0, 1.06]]}, {"site": "Li2", "mean": 1.0, "tensor": [[1.06, 0, 0.01], [0, 0.9, 0], [0.01, 0, 1.05]]}, {"site": "O", "mean": -1.04, "tensor": [[-1.05, 0, 0.02], [-0.01, -1.0, 0.08], [-0.01, 0.01, -1.06]]}], "infrared_active_frequencies_cm-1": [211, 267, 273, 285, 342, 362, 362, 395, 411, 430, 468, 471, 598, 605, 872, 873], "permittivity_that_each_adds": [0.01, 0.2, 2.58, 0.19, 0.29, 0.66, 0.16, 0.22, 0.0, 0.79, 0.44, 0.18, 0.0, 0.0, 0.0, 0.0], "other_optical_frequencies_cm-1": [91, 103, 106, 213, 228, 263, 287, 287, 306, 333, 335, 335, 336, 350, 354, 360, 374, 379, 399, 405, 427, 433, 445, 448, 507, 529, 606, 872, 873], "highest_polar_longitudinal_frequency_cm-1": 873}, "measured": ["Measured on Li2O2 (P63/mmc): highest zone-centre phonon 788 cm⁻¹ (powder, Raman).", "Measured on Li2O2 (P63/mmc): highest zone-centre phonon 790 cm⁻¹ (powder, Raman)."], "ground_state": {"method": "r²SCAN", "program": "dft", "energy_above_hull_meV_per_atom": 15, "magnetic_order": "none"}, "notes_on_the_results": {"notes": ["Of the 5.73 that the ions add to the mean permittivity, 2.58 comes from the vibration at 273 cm⁻¹ (kinetic energy 67% Li and 33% O), 0.79 from that at 430 cm⁻¹ (79% Li and 21% O) and 0.66 from that at 362 cm⁻¹ (68% Li and 32% O). The lowest vibration that adds 0.1 or more is at 267 cm⁻¹ (63% O and 37% Li), and adds 0.20. The polar vibrations' mean frequency, weighted by what each adds and taken over inverse squares, is 317 cm⁻¹.", "The lowest optical vibration's kinetic energy is 95% O, and the highest one's 99% O.", "The structure's symmetry forbids piezoelectricity.", "The remaining notes are on the crystal's structure and ground state.", "The crystal lies 15 meV per atom above another structure of this formula, one from the Materials Project in space group P6_3/mmc."]}, "run_times": {"this_property": ["r²SCAN DFPT Γ-point phonons, permittivity and Born charges with their ground state (16 atoms, 72 k-points, further k-points of its own for the field's response): 33 s on 16 vCPUs (Intel Xeon)."]}}